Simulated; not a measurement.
{"formula": "SrFeSi", "space_group": "P4/nmm", "property": "orbital make-up of the electronic states", "method": {"name": "r²SCAN+rVV10, with Löwdin's projections of the states", "program": "our DFT code", "known_error": "In our tests on 61 crystals, our DFT code and VASP agreed within 0.05 eV on a centre and 1 point on a share nine times in ten, but another choice of orbitals often changes a share by 10 to 60% of itself, and typically moves a centre by 0.1 eV, or by 0.3 for an early metal's d and 0.7 for a metal's p."}, "notes": ["Our DFT code projects the states on free atoms' orbitals, made orthogonal by Löwdin's method, and our own script averages over energy, so counts and shares are approximate.", "A shell's centre is the mean energy of the middle 80% of its filled states, over all its element's atoms, and its marks are the means around their 10% and 90% points. Its count includes its share of the bonds, so a formally empty shell has one too.", "Energies are from the Fermi level, and states are counted down to −12 eV, or −17 for Si 3p. A shell may have gaps between its marks, so its centre is a mean and needn't be a level. Weight in a distant band can pull a mark far out, and the centre too.", "Densities of states are of both spins, and are converged to about 5%, except beside narrow peaks and in dips. Those at the Fermi level are averaged over about 0.1 eV, so beside a steep edge they take in its tail.", "The rest of the states lies in shells that aren't named, such as most elements' outer s, or in no orbital, as between the atoms. Most metals' empty p shells aren't projected on, so their neighbours' counts and shares take in part of that weight.", "The empty d shell of Sr is projected on for the shares, and not for the counts.", "The d shell of Sr is wide enough to take in part of the neighbours' states, so its weight at the Fermi level can be too high.", "The remaining notes are on the crystal's structure and ground state.", "r²SCAN puts the magnetic metals Cr, Fe and Co too low in energy beside many of their compounds, so one that has been made can seem unstable, most of all where that element is among its competing phases.", "r²SCAN+rVV10 can give a metal moments that are too large, or that the real one lacks, and can choose the wrong order."], "caution": "The crystal's structure or ground state is in some doubt; see the notes after the results.", "structure": {"origin_choice": 2, "cell": {"a": 3.978, "c": 9.107}, "sites": [["Sr", "2c", 0.25, 0.25, 0.3034], ["Fe", "2a", 0.75, 0.25, 0], ["Si", "2c", 0.25, 0.25, 0.8592]], "relaxed_in": "r²SCAN+rVV10", "starting_structure": "a calculated one from the Alexandria database"}, "values": {"filled_shells": {"Fe 3d": {"electrons_per_atom": 6.8, "centre_eV": -2.71, "lower_mark_eV": -4.3, "upper_mark_eV": -0.8}, "Si 3p": {"electrons_per_atom": 3.6, "centre_eV": -2.65, "lower_mark_eV": -4.5, "upper_mark_eV": -0.8}}, "states_at_the_fermi_level_per_eV_per_atom": 0.38, "mean_states_per_eV_per_atom_in_ranges_from_the_fermi_level": {"−1.5 to 0 eV": 0.7, "−0.3 to 0 eV": 0.45, "0 to 0.3 eV": 0.6, "0 to 1.5 eV": 0.82}, "shares_at_the_fermi_level_percent": {"Fe 3d": 49, "Sr 4d": 28, "Si 3p": 12, "the rest": 12}, "states_at_the_fermi_level_per_eV_per_atom_of_its_element": {"Sr 4d": 0.31, "Fe 3d": 0.55, "Si 3p": 0.14}}, "ground_state": {"method": "r²SCAN+rVV10", "program": "our DFT code", "energy_above_hull_meV_per_atom": 130, "magnetic_order": "antiferromagnetic"}, "notes_on_the_results": {"notes": ["Within 1.5 eV of the Fermi level the density of states, per eV and atom and averaged over about 0.1 eV, is highest (1.32) at −0.95 eV. It stays above half of that from −1.08 to −0.73 eV. Within 1.5 eV of the Fermi level it is lowest (0.36) at −1.20 eV.", "The remaining notes are on the crystal's structure and ground state.", "In its magnetic order, a distortion strains the crystal by up to 1.9% and shifts atoms by up to 0.09 Å, which is averaged out in the structure that is given."]}, "run_times": {"this_property": ["Our DFT code, r²SCAN+rVV10 single point with density of states, 2 runs (24 atoms, 96 k-points, 588-point k-mesh for the density of states, spin-polarised): 76 s to 2.6 min each on 16 vCPUs.", "Of these, the runs added for the analysis of the shells (methods run: r²SCAN+rVV10) used 20 vCPU-minutes.", "Of these, the runs added for the analysis of the Fermi level (methods run: r²SCAN+rVV10) used 42 vCPU-minutes.", "A calculation may also rest on runs that weren't added for it."]}}